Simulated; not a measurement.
{"formula": "Nd2Zr2O7", "space_group": "Fd-3m", "property": "vacancy", "of": {"defect": "O vacancy", "site": ["O", "48f", 0.4157, 0.125, 0.125], "charge": 0}, "method": {"name": "r²SCAN supercell, relaxed in a fixed cell", "program": "our DFT code", "known_error": "In 25 pure metals the vacancy's energy was 0.3 eV from the measured one on average and up to 1.1 eV off, and O's in twelve oxides 0.8 eV and up to 1.9; no alloy or metallic compound was checked, and of magnetic compounds only two oxides, whose O vacancies were 0.3 and 0.9 eV too high."}, "notes": ["It is in a supercell of 88 atoms that repeats every 10.7 Å.", "The 4f electrons of Nd are held in the core, so a vacancy's electrons or holes can't change their number here. If they do in the real crystal, the vacancy takes less energy.", "In the compound the chemical potential of O is at most its element's, and wherever it is lower, the vacancy costs less by as much.", "Only the neutral defect was calculated, though in a crystal with a gap a charged one may cost less.", "An element's sites are numbered in the order in which the structure lists them.", "The remaining notes are on the crystal's structure and ground state.", "Nd is calculated as trivalent, with its 4f electrons held in the core, so their moment and levels are left out. Its PAW file is pslibrary's, regenerated with an added f projector that was set by agreement with VASP.", "The gap in r²SCAN is usually too narrow, but the 4f levels that are left out, above all Pr's and Tb's, can really lie inside a wide gap, and make the real one narrower still."], "caution": "The crystal's structure or ground state is in some doubt; see the notes after the results.", "structure": {"origin_choice": 2, "cell": {"a": 10.709}, "sites": [["Nd", "16c", 0, 0, 0], ["Zr", "16d", 0.5, 0.5, 0.5], ["O", "8a", 0.125, 0.125, 0.125], ["O", "48f", 0.4157, 0.125, 0.125]], "relaxed_in": "r²SCAN", "starting_structure": "a measured one from the Crystallography Open Database"}, "values": {"formation_energy_with_its_atom_put_in_its_element_eV": 6.15, "the_same_with_no_atom_moved_eV": 6.77, "element_as": "O₂ molecules", "change_of_net_moment_without_4f_moments_muB": 0.0}, "ground_state": {"method": "r²SCAN", "program": "our DFT code", "energy_above_hull_meV_per_atom": 0, "magnetic_order_without_4f_moments": "none"}, "notes_on_the_results": {"notes": ["Of the sites that DFT relaxed, the cheapest is O2.", "Relaxing moves the nearest atoms: 2 Zr by 0.07 Å outwards.", "The crystal's gap in r²SCAN is 4.10 eV, and the vacancy leaves 2.0 electrons in it, about 2.7 eV above the valence band.", "A learned potential (PET-OMat) gave DFT its first guess, and found no other low minimum by pushing the atoms around this vacancy. A further site was relaxed only with that potential, which puts O1 higher, though it can misrank them.", "The remaining notes are on the crystal's structure and ground state.", "Learned potentials relaxed some other structures of this formula and put them higher, and DFT didn't calculate them, so one may still be lower."]}, "run_times": {"this_property": ["The learned potential PET-OMat, relaxations of a supercell with a vacancy (87 atoms, 2 defect positions): 71 s on 16 vCPUs (AMD EPYC).", "Our DFT code, r²SCAN relaxation in a fixed cell, 2 runs (4 k-points): 17 s (88 atoms, 6 steps) and 35 s (87 atoms, 11 steps) on 16 vCPUs (AMD EPYC).", "Our DFT code, r²SCAN single point, 3 runs (87 atoms): from 25 s (4 k-points, spin-polarised) to 51 s (3×3×3 k-mesh) on 16 vCPUs (AMD EPYC), summing to 1.8 min.", "Our DFT code, r²SCAN single point, 3 runs: from 4 s (22 atoms, 16 k-points) to 41 s (87 atoms, 4 k-points) on 4 vCPUs, summing to 53 s.", "Together these used 65 vCPU-minutes.", "Its runs, timed or not, include those on the perfect crystal, but not any shared ones behind its element's energy."]}}